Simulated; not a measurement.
{"formula": "KGdW2O8", "space_group": "C2/c", "property": "relaxed structure and formation energy", "method": {"name": "r²SCAN", "program": "dft", "known_error": "On oxides and halides in our tests, it missed measured formation enthalpies by 0.07 eV per atom and volumes by 1% on average. Its competing phases and elements may have used any of our builds. Put on one zero, their energies agreed within 0.13 meV per atom in nine of ten, but about one magnetic run in fifty ended in another state."}, "notes": ["The values with spin–orbit coupling rest on a further run, with no atom moved and the spins started along c. All the others leave it out.", "The hull is built from a list of measured and predicted phases of these elements, in the same method. Most of those were relaxed by a learned potential and then loosely by DFT, which in a few left the potential's cell as it was.", "In our tests the cohesive energies of 22 transition metals missed by 0.4 eV per atom on average, and a compound carries its elements' errors in proportion.", "A label such as O1 counts that element's sites, in the structure's order.", "The formation energy is relative to bcc K, ferromagnetic hcp Gd, bcc W and O₂ molecules.", "In a wide-gap oxide of Ti, V, Nb, Ta, Mo or W, the gap in r²SCAN is typically 0 to 15% below the measured edge of absorption, by our tests.", "r²SCAN can choose the wrong magnetic order, or give one to a crystal that really has none."], "caution": "Some of these results are doubtful; see the notes after them.", "structure": {"cell": {"a": 10.718, "b": 10.46, "c": 7.593, "beta": 130.83}, "sites": [["K", "4e", 0, 0.2009, 0.25], ["Gd", "4e", 0, 0.7725, 0.25], ["W", "8f", 0.1954, 0.4993, 0.2361], ["O", "8f", 0.0241, 0.3928, 0.9729], ["O", "8f", 0.1274, 0.0796, 0.6875], ["O", "8f", 0.1904, 0.4256, 0.4428], ["O", "8f", 0.2277, 0.1568, 0.1293]], "relaxed_in": "r²SCAN", "before_relaxation": {"source": "a measured one from the Crystallography Open Database", "space_group": "C2/c", "cell": {"a": 10.652, "b": 10.374, "c": 7.582, "beta": 130.8}, "sites": [["K", "4e", 0, 0.2, 0.25], ["Gd", "4e", 0, 0.7723, 0.25], ["W", "8f", 0.1949, 0.4999, 0.2359], ["O", "8f", 0.0258, 0.391, 0.9713], ["O", "8f", 0.1274, 0.0741, 0.6894], ["O", "8f", 0.1905, 0.4251, 0.4381], ["O", "8f", 0.231, 0.1593, 0.1314]]}}, "values": {"formation_energy_eV_per_atom": -2.755, "energy_above_hull_meV_per_atom": 0, "cohesive_energy_eV_per_atom": 6.38, "band_gap_eV": 4.15, "gap_is_direct": false, "least_direct_gap_eV": 4.16, "density_g_per_cm3": 7.14, "volume_Å3_per_atom": 13.42, "magnetic_order": "antiferromagnetic", "kind_of_order_is_decided_in_this_method": false, "net_moment_μB_per_formula_unit": 0.0, "formation_energy_with_spin_orbit_eV_per_atom": -2.745, "band_gap_with_spin_orbit_eV": 4.12, "dimensions_of_bonding": 3, "is_polar": false, "nearest_neighbours_Å": {"W–O": 1.78, "Gd–O": 2.31, "K–O": 2.82}, "neighbours": {"K": "12 O at 2.82 to 3.40 Å [2 more O at 3.87 Å]", "Gd": "8 O (4 at 2.31, 2 at 2.37 and 2 at 2.71 Å)", "W": "6 O at 1.78 to 2.33 Å [WO₆ octahedron, uneven bonds, angles 72 to 104°]", "O1": "2 W at 1.95 and 2.11 Å, 1 Gd at 2.31 Å and 1 K at 3.04 Å", "O2": "1 W at 1.78 Å, 1 Gd at 2.31 Å and 2 K at 2.93 and 3.40 Å", "O3": "2 W at 1.78 and 2.33 Å (135° apart) and 2 K at 2.82 and 2.84 Å", "O4": "1 W at 1.83 Å, 2 Gd at 2.37 and 2.71 Å and 1 K at 3.15 Å"}, "shortest_distances_of_other_pairs_Å": {"W–W": 3.28, "Gd–W": 3.59, "K–W": 3.69, "K–Gd": 3.81}, "lowest_mixture_of_other_formulas": [{"formula": "Gd2W2O9", "space_group": "P2_1/c", "share_of_atoms": 0.542, "formation_energy_eV_per_atom": -2.979, "structure_is_from": "the Materials Project"}, {"formula": "K2W2O7", "space_group": "P2_1/c", "share_of_atoms": 0.458, "formation_energy_eV_per_atom": -2.396, "structure_is_from": "the Materials Project"}], "energy_above_that_mixture_meV_per_atom": -43}, "measured": ["Measured at an unlisted temperature: a = 10.652 Å, b = 10.374 Å, c = 7.582 Å and β = 130.80° (Pujol et al., Journal of Applied Crystallography, 2001; COD 2300442). The relaxed volume is 1.6% larger. In the measured cell, the relaxed fractional coordinates put every atom within 0.06 Å of its measured place.", "Measured: band gap 4.3 eV (single crystal).", "Measured: band gap 4.05 eV.", "Measured: density 7.27 g/cm³ (single crystal).", "Measured: density 7.3 g/cm³ (monoclinic)."], "notes_on_the_results": {"notes": ["DFT reaches this structure both by itself and after a learned potential has taken the relaxation's first steps. No distortion of lower symmetry was looked for, except any that an order of spins or orbitals brings, so the crystal may be unstable against one.", "The lowest orders that were compared lie within 1 meV per magnetic atom of each other, so in this method the crystal would order only below about 10 K, if at all, unless other pairs of spins couple more strongly.", "Through its 8 O, Gd shares edges with 2 Gd and 2 W, and corners with 6 W. Through its 6 O, W shares edges with 1 Gd and 1 W, and corners with 3 Gd and 2 W (W–O–W 135°). That count leaves out K.", "Another structure of this formula, one built by analogy with a form of KSmW₂O₈, in space group C2/m, lies 7 meV per atom above the crystal.", "The magnetic order is undecided, since the lowest states are too close to rank with confidence.", "The gap depends on the order: in r²SCAN and on the same k-points, another state, with a net moment of 7.0 μB per formula unit, has a gap that is 0.06 eV narrower.", "The band gap is indirect, from a point near k = (0.17, 0.28, −0.17) to a point near k = (0, 0.56, 0). At their nearest, the two edges' k-points lie 0.22 Å⁻¹ apart. The least direct gap lies at a point near k = (0.02, 0.53, 0). Here k is in the reciprocal axes of the conventional cell."]}, "run_times": {"relaxation_and_ground_state": ["The learned potential PET-OMat, first guess at the structure, which DFT may not use (24 atoms): 11 s on 4 vCPUs (AMD EPYC).", "r²SCAN single point, 5 runs (24 atoms, spin-polarised): from 11 s (3×3×3 k-mesh, light settings) to 23 s (32 k-points, light settings) on 4 vCPUs, summing to 93 s.", "r²SCAN single point, 12 runs (spin-polarised): from 10 s (24 atoms, 48 k-points, light settings) to 48 s (48 atoms, 24 k-points, light settings) on 16 vCPUs (AMD EPYC), summing to 4.5 min.", "r²SCAN relaxation, 2 runs (24 atoms, 3×3×3 k-mesh, spin-polarised): 34 s (8 steps) and 38 s (6 steps) on 4 vCPUs.", "r²SCAN single point with band energies, 2 runs (24 atoms, 5×5×5 k-mesh, spin-polarised): 48 s (bands at 15 k-points) and 63 s (bands at 77 k-points) on 16 vCPUs (AMD EPYC).", "r²SCAN single point with band energies, 2 runs (24 atoms, spin-polarised): 58 s (3×3×3 k-mesh, bands at 13 k-points) and 4.6 min (5×5×5 k-mesh, bands at 31 k-points) on 4 vCPUs (Intel Xeon).", "r²SCAN+SOC single point with band energies (24 atoms, 3×3×3 k-mesh, bands at 13 k-points): 19 min on 4 vCPUs (Intel Xeon 6975P-C).", "Together these used 3.6 vCPU-hours."]}}